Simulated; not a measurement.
{"formula": "SrY4In5", "space_group": "P4/mmm", "property": "Bader charges", "method": {"name": "r²SCAN, with Bader's analysis of the density", "program": "our DFT code", "known_error": "In our tests on over 100 crystals, our DFT code's and VASP's mean charges of an element differed by 0.01 e in the median, and by about 0.3 e at most, in perchlorates, where our DFT code's match a calculation with all the electrons."}, "notes": ["A Bader charge is not an oxidation state: in a salt it's usually smaller, and in an alloy it also counts how the atoms share the space.", "Our own script averages the atoms' charges, and gives any maximum of the density on a bond between two like atoms of a non-metal or metalloid to those atoms.", "Electrons between the atoms, as in an electride, count as an atom's unless the density has a maximum there."], "values": {"mean_charges_e": {"Sr": 1.27, "Y": 1.42, "In": -1.39}, "mean_basin_volumes_Å3": {"Sr": 21.4, "Y": 18.7, "In": 36.3}}, "structure": {"cell": {"a": 3.823, "c": 19.005}, "sites": [["Sr", "1a", 0, 0, 0], ["Y", "2g", 0, 0, 0.2102], ["Y", "2g", 0, 0, 0.4036], ["In", "1d", 0.5, 0.5, 0.5], ["In", "2h", 0.5, 0.5, 0.1169], ["In", "2h", 0.5, 0.5, 0.3079]], "relaxed_in": "r²SCAN", "starting_structure": "a calculated one from the Alexandria database"}, "ground_state": {"method": "r²SCAN", "program": "our DFT code", "energy_above_hull_meV_per_atom": 22, "magnetic_order": "none"}, "run_times": {"this_property": ["Our DFT code, r²SCAN single point with Bader charges (10 atoms, 324 k-points): 21 s on 4 vCPUs (AMD EPYC)."]}}